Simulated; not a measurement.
{"material": "amorphous B₀.₈Sc₀.₂O₁.₅ on Ge", "family": "amorphous insulators on silicon, germanium and other cubic channels", "design": {"channel": "Ge", "host": "B", "guest": "Sc", "share": 0.2, "nitrogen": 0}, "what": "one cell of amorphous B₀.₈Sc₀.₂O₁.₅", "formula": "Sc10B40O75", "method": "Quenched from the melt with the learned potential PET-MAD, which also gave the vibrations, and relaxed with its cell in r²SCAN (our DFT code). The gap with vibrations is from one snapshot, so its difference from the gap at rest is noisy. A gap is at Γ. It passes over one filled level for every 20 anions, and up to as many empty ones that are spread over fewer than ten atoms. The optical permittivity is from r²SCAN in VASP.", "check_against_measurements": {"summary": "This method failed its check, against internal photoemission from one group on 12 channels and photoemission from seven groups on silicon. Between channels, a change in the insulator's conduction edge over the channel's valence edge was 0.68 eV off (root mean square), where 0.5 was allowed and predicting no change gives 0.70. A change of insulator was 0.69 eV off for electrons, against 0.64, and 0.87 for holes, against 0.92. Without silica, both were about twice as far off as predicting no change. Against internal photoemission, the conduction edges of insulators other than silica lay 0.5 eV too low on silicon, on average, and 0.5 eV too high on germanium. Barriers for holes were 0.7 eV too high on average, and Al₂O₃'s and HfO₂'s on silicon 0.9 to 2.3 eV too high. Nine of the alloy channels weren't compared, SiGe among them. The channel's gap, which the barrier for electrons subtracts, is unchecked, as are the density, the permittivity and the bonds.", "properties": {}}, "caveats": ["By our own rule, a cell is partly crystallised if its cations' strongest Bragg peak is over half a perfect crystal's. Glassy ones have 0.15 to 0.4 of it, and some lie between.", "The hybrid's gaps of these glasses can miss those of real films by about 2 eV either way. Silica's is 9.9 eV against a measured 8.9 (Afanas'ev and Stesmans, 2000)."], "quench_ps": 14.7, "partly_crystallised": false, "density_g_cm3": 2.071, "optical_permittivity_zz": 2.424, "gap_ev": {"r2scan": 5.158, "hse06": 6.631, "dielectric_dependent_pbe0": 9.031, "dielectric_dependent_pbe0_with_vibrations": 8.623}, "cations": {"B": {"anions_around": 3.1, "median_bond_angstrom": 1.371}, "Sc": {"anions_around": 5.6, "median_bond_angstrom": 2.136}}, "largest_force_left_ev_angstrom": 0.069, "structure_from_learned_potential": {"lattice_angstrom": [[11.89, 0.0, 0.0], [0.0, 11.89, 0.0], [0.0, 0.0, 11.89]], "sites_fractional": [["O", 0.229, 0.429, 0.26], ["O", 0.3716, 0.6602, 0.5913], ["Sc", 0.1876, 0.3532, 0.1008], ["O", 0.4588, 0.627, 0.2122], ["B", 0.9916, 0.2382, 0.0849], ["O", 0.1624, 0.2495, 0.8048], ["O", 0.8753, 0.8941, 0.5963], ["B", 0.1897, 0.8186, 0.9761], ["B", 0.4704, 0.0946, 0.2901], ["O", 0.2131, 0.9125, 0.0448], ["O", 0.9485, 0.1735, 0.4217], ["O", 0.6896, 0.7318, 0.1391], ["B", 0.8521, 0.524, 0.3017], ["B", 0.1, 0.0215, 0.6432], ["O", 0.4876, 0.7989, 0.7535], ["B", 0.9929, 0.3599, 0.5879], ["O", 0.3006, 0.2405, 0.1884], ["Sc", 0.9217, 0.6328, 0.5386], ["O", 0.942, 0.6478, 0.6963], ["B", 0.952, 0.0701, 0.3708], ["O", 0.7747, 0.4577, 0.3534], ["O", 0.1566, 0.9459, 0.7071], ["O", 0.5609, 0.238, 0.513], ["B", 0.1932, 0.9339, 0.814], ["O", 0.0842, 0.5525, 0.3133], ["O", 0.7885, 0.8967, 0.9774], ["B", 0.581, 0.3227, 0.4316], ["O", 0.8138, 0.5015, 0.7516], ["O", 0.2007, 0.0668, 0.2229], ["O", 0.3485, 0.5698, 0.8028], ["O", 0.6127, 0.8736, 0.2611], ["B", 0.8, 0.4542, 0.6234], ["B", 0.939, 0.9526, 0.5238], ["O", 0.1701, 0.8534, 0.3687], ["O", 0.697, 0.4068, 0.1756], ["O", 0.0535, 0.3287, 0.4927], ["B", 0.2034, 0.3513, 0.8478], ["B", 0.0438, 0.2383, 0.4254], ["O", 0.2091, 0.757, 0.5394], ["O", 0.7123, 0.6459, 0.8476], ["B", 0.504, 0.6499, 0.3166], ["O", 0.1358, 0.5292, 0.067], ["B", 0.5388, 0.8744, 0.8175], ["Sc", 0.1234, 0.9086, 0.225], ["O", 0.0124, 0.3116, 0.6881], ["O", 0.2903, 0.1017, 0.0448], ["B", 0.4859, 0.1511, 0.4853], ["O", 0.6153, 0.4817, 0.7851], ["B", 0.0914, 0.2319, 0.7193], ["O", 0.1833, 0.8292, 0.863], ["B", 0.6474, 0.9826, 0.251], ["O", 0.5277, 0.9884, 0.7818], ["B", 0.2505, 0.5392, 0.7567], ["B", 0.1086, 0.1391, 0.2503], ["O", 0.1636, 0.7212, 0.0274], ["O", 0.1931, 0.4421, 0.7777], ["O", 0.7358, 0.3603, 0.6229], ["O", 0.7447, 0.0134, 0.2015], ["O", 0.772, 0.7406, 0.5398], ["O", 0.5951, 0.6588, 0.6033], ["O", 0.8994, 0.98, 0.4177], ["B", 0.1456, 0.7762, 0.4469], ["B", 0.7058, 0.3896, 0.2897], ["O", 0.0472, 0.7095, 0.4356], ["O", 0.9212, 0.1556, 0.0571], ["O", 0.4407, 0.6354, 0.4105], ["B", 0.6946, 0.9352, 0.9259], ["Sc", 0.9656, 0.517, 0.0262], ["O", 0.8728, 0.5027, 0.1898], ["O", 0.0042, 0.3458, 0.0448], ["O", 0.2622, 0.6263, 0.2623], ["Sc", 0.5101, 0.9157, 0.6069], ["Sc", 0.4882, 0.598, 0.722], ["O", 0.5789, 0.0622, 0.3023], ["B", 0.4266, 0.711, 0.4956], ["B", 0.7746, 0.4749, 0.1244], ["B", 0.2496, 0.015, 0.9899], ["O", 0.3205, 0.6079, 0.0739], ["O", 0.079, 0.2198, 0.1653], ["O", 0.5881, 0.1824, 0.7776], ["O", 0.9681, 0.5533, 0.8706], ["Sc", 0.7599, 0.7086, 0.9957], ["O", 0.0912, 0.1334, 0.66], ["O", 0.9211, 0.695, 0.0633], ["B", 0.3493, 0.6185, 0.1845], ["B", 0.1911, 0.5366, 0.2796], ["O", 0.7801, 0.5173, 0.0216], ["B", 0.2561, 0.6743, 0.6039], ["B", 0.3046, 0.122, 0.164], ["O", 0.6809, 0.0454, 0.8948], ["O", 0.918, 0.4472, 0.5777], ["O", 0.466, 0.4339, 0.633], ["Sc", 0.2902, 0.2968, 0.3492], ["O", 0.464, 0.0663, 0.551], ["O", 0.1335, 0.208, 0.3566], ["O", 0.6116, 0.688, 0.3186], ["O", 0.9032, 0.6109, 0.3553], ["O", 0.4295, 0.1674, 0.3779], ["O", 0.6748, 0.9091, 0.5975], ["O", 0.1984, 0.6075, 0.6743], ["O", 0.7638, 0.5544, 0.5595], ["B", 0.7103, 0.543, 0.8024], ["B", 0.6415, 0.7653, 0.2346], ["B", 0.019, 0.6523, 0.326], ["O", 0.5207, 0.4181, 0.4407], ["B", 0.2064, 0.6163, 0.0525], ["O", 0.246, 0.3516, 0.9515], ["O", 0.405, 0.0666, 0.2035], ["O", 0.4472, 0.8199, 0.4918], ["O", 0.016, 0.0562, 0.2749], ["O", 0.6128, 0.8543, 0.9053], ["O", 0.9809, 0.8817, 0.1218], ["O", 0.6499, 0.3053, 0.3425], ["B", 0.7669, 0.8528, 0.5778], ["B", 0.4337, 0.4125, 0.5249], ["O", 0.0472, 0.9815, 0.5483], ["O", 0.3339, 0.3736, 0.4893], ["B", 0.6983, 0.6502, 0.5687], ["B", 0.5981, 0.0791, 0.8171], ["B", 0.9701, 0.7656, 0.1367], ["B", 0.9151, 0.5724, 0.775], ["Sc", 0.861, 0.0051, 0.0909], ["Sc", 0.5945, 0.3282, 0.6939], ["O", 0.2378, 0.0196, 0.8751], ["O", 0.0251, 0.7346, 0.2355]]}, "structure_after_r2scan": {"lattice_angstrom": [[12.291, 0.327, -0.184], [0.327, 11.117, 0.006], [-0.184, 0.006, 12.23]], "sites_fractional": [["O", 0.2447, 0.4423, 0.2513], ["O", 0.3726, 0.6623, 0.5816], ["Sc", 0.1923, 0.3468, 0.102], ["O", 0.4268, 0.6624, 0.2012], ["B", 0.9989, 0.238, 0.0933], ["O", 0.1502, 0.2337, 0.8199], ["O", 0.8708, 0.9114, 0.6028], ["B", 0.1523, 0.8284, 0.9658], ["B", 0.469, 0.0756, 0.3039], ["O", 0.1996, 0.9025, 0.0441], ["O", 0.9726, 0.1804, 0.4368], ["O", 0.6681, 0.6782, 0.139], ["B", 0.8568, 0.5107, 0.2956], ["B", 0.0968, 0.0211, 0.6619], ["O", 0.491, 0.7906, 0.7613], ["B", 0.0032, 0.3688, 0.5917], ["O", 0.3015, 0.2311, 0.1979], ["Sc", 0.9118, 0.6389, 0.532], ["O", 0.9455, 0.6471, 0.6856], ["B", 0.9715, 0.072, 0.3838], ["O", 0.7762, 0.4518, 0.3427], ["O", 0.1922, 0.9811, 0.7134], ["O", 0.575, 0.2344, 0.5], ["B", 0.2033, 0.9495, 0.8202], ["O", 0.0924, 0.5509, 0.3179], ["O", 0.7663, 0.8903, 0.0057], ["B", 0.5883, 0.3191, 0.4157], ["O", 0.8204, 0.5023, 0.7375], ["O", 0.2017, 0.0559, 0.2304], ["O", 0.3729, 0.5506, 0.7888], ["O", 0.6216, 0.8766, 0.1955], ["B", 0.8042, 0.4532, 0.6138], ["B", 0.9466, 0.9533, 0.5389], ["O", 0.1547, 0.8545, 0.3759], ["O", 0.7155, 0.3822, 0.1685], ["O", 0.0758, 0.3341, 0.5105], ["B", 0.2116, 0.3315, 0.8538], ["B", 0.0636, 0.2457, 0.4365], ["O", 0.1989, 0.7431, 0.5366], ["O", 0.7239, 0.6427, 0.8505], ["B", 0.474, 0.6786, 0.3042], ["O", 0.1289, 0.5275, 0.0705], ["B", 0.5376, 0.8706, 0.8257], ["Sc", 0.117, 0.8971, 0.2286], ["O", 0.0215, 0.3359, 0.6966], ["O", 0.3004, 0.0811, 0.0628], ["B", 0.4943, 0.1506, 0.488], ["O", 0.6296, 0.4843, 0.765], ["B", 0.0767, 0.2329, 0.7364], ["O", 0.1357, 0.8659, 0.8607], ["B", 0.6489, 0.9821, 0.2441], ["O", 0.5318, 0.9891, 0.7844], ["B", 0.2773, 0.5164, 0.7487], ["B", 0.1148, 0.1393, 0.2611], ["O", 0.1224, 0.7186, 0.9958], ["O", 0.2265, 0.4143, 0.7743], ["O", 0.7501, 0.3511, 0.6122], ["O", 0.7454, 0.028, 0.221], ["O", 0.7686, 0.7597, 0.5307], ["O", 0.5982, 0.6922, 0.598], ["O", 0.9228, 0.9791, 0.43], ["B", 0.1318, 0.773, 0.4507], ["B", 0.7145, 0.376, 0.2805], ["O", 0.0344, 0.7107, 0.4379], ["O", 0.9216, 0.16, 0.0783], ["O", 0.4171, 0.6571, 0.3958], ["B", 0.6778, 0.9323, 0.9463], ["Sc", 0.9649, 0.5149, 0.0168], ["O", 0.8823, 0.482, 0.1896], ["O", 0.0175, 0.3383, 0.0344], ["O", 0.2363, 0.6568, 0.2421], ["Sc", 0.5191, 0.909, 0.6147], ["Sc", 0.4968, 0.6017, 0.7086], ["O", 0.5773, 0.0426, 0.3134], ["B", 0.41, 0.7267, 0.4881], ["B", 0.7901, 0.4519, 0.1221], ["B", 0.2622, 0.9961, 0.0011], ["O", 0.2939, 0.633, 0.0625], ["O", 0.0816, 0.2254, 0.1773], ["O", 0.5969, 0.188, 0.7731], ["O", 0.9609, 0.5576, 0.8652], ["Sc", 0.7474, 0.6944, 0.0044], ["O", 0.0453, 0.1288, 0.6867], ["O", 0.9058, 0.6921, 0.0752], ["B", 0.3227, 0.6479, 0.17], ["B", 0.1903, 0.5503, 0.2712], ["O", 0.793, 0.4948, 0.0206], ["B", 0.2608, 0.662, 0.5976], ["B", 0.3051, 0.1035, 0.1792], ["O", 0.6676, 0.0488, 0.9104], ["O", 0.9163, 0.4469, 0.5641], ["O", 0.4892, 0.4428, 0.6074], ["Sc", 0.2969, 0.3017, 0.35], ["O", 0.4732, 0.0748, 0.5641], ["O", 0.1445, 0.2145, 0.3629], ["O", 0.5772, 0.7143, 0.3076], ["O", 0.9072, 0.598, 0.3525], ["O", 0.4323, 0.16, 0.385], ["O", 0.6769, 0.9342, 0.6074], ["O", 0.2183, 0.5874, 0.6691], ["O", 0.7572, 0.5613, 0.5531], ["B", 0.721, 0.543, 0.7908], ["B", 0.6232, 0.7546, 0.2114], ["B", 0.0137, 0.6479, 0.3303], ["O", 0.5241, 0.4212, 0.418], ["B", 0.1832, 0.6235, 0.0422], ["O", 0.2475, 0.3364, 0.9577], ["O", 0.4009, 0.0393, 0.2256], ["O", 0.4317, 0.8405, 0.496], ["O", 0.0259, 0.0581, 0.2879], ["O", 0.6021, 0.8478, 0.9193], ["O", 0.9718, 0.888, 0.1231], ["O", 0.6563, 0.2948, 0.3327], ["B", 0.7665, 0.8754, 0.58], ["B", 0.4477, 0.424, 0.5044], ["O", 0.0521, 0.9584, 0.5778], ["O", 0.3468, 0.3922, 0.4777], ["B", 0.6963, 0.6691, 0.5621], ["B", 0.5983, 0.0823, 0.8209], ["B", 0.9571, 0.7668, 0.1427], ["B", 0.9164, 0.5748, 0.7661], ["Sc", 0.8453, 0.014, 0.1025], ["Sc", 0.6112, 0.3246, 0.673], ["O", 0.2787, 0.9959, 0.8899], ["O", 0.0114, 0.7358, 0.2414]]}, "run_times": ["r²SCAN and HSE06 on the channel's crystal in our DFT code (8 atoms): 44 s on 16 vCPUs (Intel Xeon).", "melt, quench and vibrations of the glass with PET-MAD, 6 runs (125 atoms): 2,431 to 2,560 s each on 4 vCPUs (AMD EPYC).", "r²SCAN relaxation of the glass in our DFT code, 6 runs (125 atoms): 290 to 943 s each on 16 vCPUs (AMD EPYC).", "levels of the glass in our DFT code, once with HSE06 and twice with dielectric-dependent PBE0, 6 runs (125 atoms): 259 to 428 s each on 16 vCPUs (AMD EPYC, Intel Xeon).", "melt and quench of the insulator on the channel with PET-MAD, 10 runs (254 atoms): 659 to 2,481 s each on 16 vCPUs (AMD EPYC, Intel Xeon).", "r²SCAN relaxation of the stack in our DFT code, 10 runs (254 atoms): 330 to 753 s each on 16 vCPUs (AMD EPYC, Intel Xeon)."]}